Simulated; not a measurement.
{"formula": "UPtGa", "space_group": "P-62m", "property": "plasma frequency and Fermi velocity", "method": {"name": "r²SCAN", "program": "The DFT code and BoltzTraP2 26.3.1", "known_error": "In our tests on 28 metals, its plasma frequencies missed the measured ones by 13% in the median and were mostly too high, most of all in the magnets Fe and FeSn, at 1.7 and 2.6 times the measured."}, "notes": ["BoltzTraP2 interpolated the bands from 677 irreducible k-points. The sums over the Fermi surface are at 300 K, without spin–orbit coupling. The plasma frequency is Drude's, unscreened. All electrons are taken to have one mean free path λ, which isn't calculated. Correlations that make electrons heavier are left out.", "In reality an actinide's 5f bands are much changed by spin–orbit coupling and by correlation, which are left out, so these figures are only a rough guide wherever those bands reach the Fermi level.", "These are the figures of the magnetic order that is given, and can change much with that order.", "The remaining notes are on the crystal's structure and ground state.", "A partly filled 5f shell has several states in r²SCAN, and a calculation can end in one that is up to 0.1 eV per atom above the lowest, with another gap and another ranking of the magnetic orders. In our tests, r²SCAN's volumes for metals with moments on uranium ran from 4% too small to 7% too large.", "DFT can miss strong correlation in the 5f bands of uranium, so the real states at the Fermi level may be quite different.", "r²SCAN can give a metal moments that are too large, or that the real one lacks, and can choose the wrong order."], "caution": "The crystal's structure or ground state is in some doubt; see the notes after the results.", "values": {"plasma_frequency_eV": 1.24, "rms_fermi_velocity_1e5_m_per_s": 1.48, "resistivity_times_mean_free_path_1e-16_ohm_m2": 55.2, "lowest_plasma_frequency_eV": 1.14, "highest_plasma_frequency_eV": 1.28, "resistivity_times_mean_free_path_along_best_axis_1e-16_ohm_m2": 51.7, "resistivity_times_mean_free_path_along_worst_axis_1e-16_ohm_m2": 63.8}, "structure": {"cell": {"a": 7.134, "c": 4.067}, "sites": [["U", "3f", 0.4185, 0, 0], ["Pt", "1a", 0, 0, 0], ["Pt", "2d", "1/3", "2/3", 0.5], ["Ga", "3g", 0.759, 0, 0.5]], "relaxed_in": "r²SCAN", "starting_structure": "a calculated one from the Materials Project"}, "ground_state": {"method": "r²SCAN", "program": "dft", "energy_above_hull_meV_per_atom": 0, "magnetic_order": "antiferromagnetic"}, "notes_on_the_results": {"notes": ["The plasma frequency is 1.28 eV in the ab plane and 1.14 along c, with a root mean square of 1.24. On their own k-mesh, these sums have 0.53 states per eV and atom at the Fermi level.", "The resistivity times λ is 51.7 × 10⁻¹⁶ Ω m² in the ab plane and 63.8 along c, with a harmonic mean of 55.2.", "The remaining notes are on the crystal's structure and ground state.", "Learned potentials relaxed some other structures of this formula and put them higher, and DFT didn't calculate them, so one may still be lower.", "The ground state's moments on uranium are the spins alone, without the orbital moments that spin–orbit coupling brings. The real moments on uranium, and their order, may be quite different, and in many such metals they vanish.", "In its magnetic order, a distortion shifts atoms by up to 0.02 Å, which is averaged out in the structure that is given."]}, "run_times": {"this_property": ["r²SCAN single point with band energies, 8 runs (18 atoms, 288 k-points, spin-polarised): from 4.3 min (bands at 48 k-points) to 9.0 min (bands at 339 k-points) on 16 vCPUs, summing to 61 min.", "BoltzTraP2, band interpolation and Boltzmann transport, 4 runs (18 atoms): from 4 s (26 bands, 258 irreducible k-points) to 8 s (26 bands, 677 irreducible k-points) on 4 vCPUs (AMD EPYC), summing to 23 s.", "Together these used 16 vCPU-hours."]}}